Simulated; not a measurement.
{"formula": "K2AmTe3O12", "space_group": "R-3m", "property": "magnetic ordering temperature, exchange couplings and magnons", "method": {"name": "r²SCAN fit to collinear orders' energies, with a classical Monte Carlo", "program": "The DFT code and UppASD 6.0.2", "known_error": "Our tests had too few crystals with such spins to give its error."}, "notes": ["The couplings are from the energies of collinear orders, with the relaxed crystal held. 6 runs were made, in cells of up to 36 atoms. The k-meshes have 18 to 25 points.", "The Curie–Weiss temperature is much rougher than an ordering temperature, and can have the wrong sign where couplings compete.", "With the same couplings, quantum spins S would have mean-field and Curie–Weiss temperatures (S + 1)/S times as large as these classical ones.", "The remaining notes are on the crystal's structure and ground state.", "Nearly all the compounds of Am from which the hull is built are copies of like elements' compounds, so a missing competing phase is likelier than usual.", "A partly filled 5f shell has several states in r²SCAN, and a calculation can end in one that is up to 0.1 eV per atom above the lowest, with another gap and another ranking of the magnetic orders. In our tests against measurement, r²SCAN bound trivalent americium too weakly, by about 0.8 eV for each Am atom, and tetravalent by 0.4. So it can make americium divalent where it really isn't.", "r²SCAN puts the filled 5f levels of americium too high and the empty ones too low, so the real gap may be much wider than r²SCAN's, as it was by 1.5 to 2 eV in our tests of three dioxides.", "With spin–orbit coupling a gap in r²SCAN is usually too narrow, so it needn't be nearer the real one than the gap without.", "r²SCAN can choose the wrong magnetic order, or give one to a crystal that really has none."], "caution": "Some of these results are doubtful; see the notes after them.", "structure": {"cell": {"a": 7.244, "c": 19.11}, "sites": [["K", "6c", 0, 0, 0.395], ["Am", "3a", 0, 0, 0], ["Te", "9d", 0.5, 0, 0.5], ["O", "18h", 0.1327, 0.8673, 0.1848], ["O", "18h", 0.1375, 0.8625, 0.9297]], "relaxed_in": "r²SCAN", "starting_structure": "a guess, made by putting other elements into another crystal's structure, with its cell estimated from like compounds, by learned potentials and a fit to DFT's volumes"}, "values": {"neel_temperature_K": null}, "ground_state": {"method": "r²SCAN", "program": "dft", "energy_above_hull_meV_per_atom": 0, "magnetic_order": "antiferromagnetic"}, "notes_on_the_results": {"notes": ["Because of the f moments of Am, none of the figures below is given as a value.", "They are fitted to E = −Σ J e·e over pairs of unit vectors, so a positive J favours parallel spins. There are 2 couplings, out to 7.6 Å, which take in those of longer bonds. The fit misses the energies by 0.06 meV per spin, where those energies span 2.9 meV per spin. So large a misfit could hide weak couplings that matter, so the results are rough. The spins are Am 5.0 μB, by the orders' net moments. Spin–orbit coupling is left out, and the functional describes the f moments of Am badly, so what follows may be far from the truth.", "The chief couplings in meV, each with the first atom's number of such neighbours and how their spins lie: Am–Am −0.32 (6 at 7.24 Å, 67% opposed), −0.40 (6 at 7.62 Å, 67% opposed).", "All of one atom's couplings add up to: Am +1.44 meV. In such a sum each counts as positive where it favours this order. In the model, parallel spins lie 2.9 meV per spin above this order, with the structure held.", "Cooled in UppASD, the model ends in a spiral or canted state, 0.01 meV per spin below this order. That gain is only 1.0% of the cooled state's energy. In that state the Am–Am pairs at 7.62 Å that are parallel in this order have a mean cosine of +0.61, and the Am–Am pairs at 7.62 Å that are opposed in this order have a mean cosine of −0.90. That is so near to this order that it counts as the same.", "In a classical Monte Carlo (UppASD) it orders at 1.7 K, against 5.6 K in mean field. In one direction the order has next to no stiffness, so the Monte Carlo's figure depends much on the shape of the sample that was simulated, and isn't given as a value. The Curie–Weiss temperature is −17 K for these classical spins.", "Since this order isn't stable in the model, it has no magnons.", "The remaining notes are on the crystal's structure and ground state.", "The ground state's moments on americium are the spins alone, without the orbital moments that spin–orbit coupling brings. The real moments on americium, and their order, may be quite different, or they may vanish.", "The ground state's band edges weren't searched for again with spin–orbit coupling, so its gap with that may be too wide."]}, "run_times": {"this_property": ["r²SCAN single point, 6 runs (36 atoms, spin-polarised): from 14 s (25 k-points) to 36 s (24 k-points) on 16 vCPUs (Intel Xeon), summing to 2.4 min.", "UppASD, classical Heisenberg Monte Carlo temperature scan with the model's ground state (2 spins and 12 couplings per cell, supercells of some thousands of spins): 28 s on 16 vCPUs (Intel Xeon).", "Together these used 46 vCPU-minutes."]}}